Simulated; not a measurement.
{"formula": "MgSiO3", "space_group": "C2/c", "property": "point defect", "of": {"defect": "Li on Mg's site", "site": ["Mg", "4e", 0, 0.7378, 0.25]}, "method": {"name": "HSE06 supercell at one k-point, with the atoms held where r²SCAN left them after a search in PBEsol, and corrected for its size", "program": "VASP 6.6.1, with our DFT code for the band gap and the permittivities, and pydefect 0.10.1 for the correction", "known_error": "Only two deep acceptors' levels were checked, which were 0.06 and 0.13 eV deeper than measured; it binds localised holes less deeply than our study in r²SCAN, by up to 2 eV in the widest gaps."}, "notes": ["Only the nearest neighbours are listed, so longer bonds may be left out.", "The remaining notes are on the crystal's structure and ground state.", "The gap in r²SCAN is typically 20 to 30% too narrow, by our tests."], "caution": "Some of these results are doubtful; see the notes after them.", "structure": {"cell": {"a": 10.064, "b": 8.719, "c": 5.309, "beta": 112.5}, "sites": [["Mg", "4e", 0, 0.0976, 0.25], ["Mg", "4e", 0, 0.7378, 0.25], ["Si", "8f", 0.2081, 0.4097, 0.2039], ["O", "8f", 0.1183, 0.0931, 0.6647], ["O", "8f", 0.1222, 0.2521, 0.1579], ["O", "8f", 0.1513, 0.4709, 0.8827]], "relaxed_in": "r²SCAN", "starting_structure": "a calculated one from the Materials Project"}, "values": {"host_band_gap_eV": 6.58, "stable_charges": [0, -1], "further_charges_may_be_stable": true, "transition_levels": [{"charges": "0/-1", "above_valence_band_eV": 0.96, "below_conduction_band_eV": 5.62}]}, "ground_state": {"method": "r²SCAN", "program": "our DFT code", "energy_above_hull_meV_per_atom": 7, "magnetic_order": "none"}, "notes_on_the_results": {"notes": ["Charges from +1 to −1 were calculated, in a supercell of 80 atoms whose images lie 10.1 Å apart. There, at one mean-value k-point, away from Γ, VASP relaxed ten defect structures with PBEsol, and then, with r²SCAN, the best at each charge that the defect held. A relaxation stops, often at its first step in the second functional, once it is predicted to gain under 4 meV more in the first or 8 meV in the second, and that gain is counted. One that runs out of steps may have up to 50 meV left. The size correction (after Kumagai and Oba) uses a static permittivity of 6.0 to 7.0 by axis. Of two sites it is on the one that is lowest at a charge of −1, by 0.57 eV in PBEsol. Its other charges were started only there, and on another site its levels may differ.", "VASP then ran HSE06 on two of the defect's structures and on the perfect cell, with the atoms held. Those are the states that were stable in r²SCAN or might become so, and the hybrid hasn't tested any other charge. The valence-band top is the perfect cell's highest level, moved by r²SCAN's step from its k-point to the true top, and the gap of 6.6 eV is HSE06's by our DFT code.", "As the Fermi level rises through the gap, the defect's charge goes from 0 to −1. (0/−1) lies 0.96 eV above the valence-band top and 5.62 eV below the conduction-band bottom. No positive state was found to be stable in the gap (but no starting structure put a second hole into the first one's distortion).", "Counting from the valence-band top, the study from r²SCAN's energies, in the same gap, has (0/−1) at 1.98 eV. That study's energy at a charge of 0 isn't plain r²SCAN's, whose self-interaction tends to spread a carrier. The trapped hole's energy is taken from its orbital, as calculated in the same structure without that carrier.", "At a charge of −1, it has 6 O at 2.00 to 2.49 Å, where Mg had 6 O at 2.04 to 2.30 Å. At a charge of 0, with one unpaired electron and 78% of the atoms' spin on one O, it has 4 O at 1.95 to 2.34 Å, where Mg had 6 O at 2.04 to 2.30 Å (of which 2 O are now 2.40 to 2.61 Å away), and lies 0.3 Å off the site.", "With self-interaction taken out, the study in r²SCAN traps a hole 1.98 eV from the valence-band top, at a charge of 0. Methods can differ by half an eV or more on such a carrier, even on one structure.", "HSE06 often makes so wide a gap too narrow, by a few tenths of an eV or, in the widest, by over 2 eV, so levels may lie further from one edge or both than is given, and one just inside the true gap may be missed.", "The remaining notes are on the crystal's structure and ground state.", "The crystal lies 7 meV per atom above another structure of this formula, a measured one (COD 1548551) in space group P2_1/c."]}, "run_times": {"this_property": ["Our DFT code, r²SCAN single point (20 atoms, 45 k-points): 10 s on 4 vCPUs (AMD EPYC 7R43).", "Our DFT code, HSE06 single point with band energies (20 atoms, 30 k-points, bands at 1 k-point): 41 s on 16 vCPUs (AMD EPYC).", "Our DFT code, r²SCAN single point with band energies (20 atoms, 100 k-points, bands at 4 k-points): 12 s on 4 vCPUs (AMD EPYC).", "Our DFT code, r²SCAN DFPT Γ-point phonons, permittivity and Born charges with their ground state (20 atoms, 45 k-points, further k-points of its own for the field's response): 2.0 min on 4 vCPUs (Intel Xeon Platinum 8488C).", "pydefect, finite-size charge corrections, 18 runs: 2 to 3 s each on 4 vCPUs (AMD EPYC), summing to 47 s.", "Its runs, timed or not, include those on the perfect crystal, and the semilocal search for the defect's structures."]}}